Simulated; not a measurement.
{"formula": "Cs2Cu3ZnF12", "space_group": "R-3m", "property": "relaxed structure and formation energy", "method": {"name": "r²SCAN", "program": "dft", "known_error": "On oxides and halides in our tests, it missed measured formation enthalpies by 0.07 eV per atom and volumes by 1% on average. Its competing phases and elements may have used any of our builds. Put on one zero, their energies agreed within 0.13 meV per atom in nine of ten, but about one magnetic run in fifty ended in another state."}, "notes": ["A learned potential took the relaxation's first steps, and DFT finished it. No distortion of lower symmetry was looked for, except any that an order of spins or orbitals brings, so the crystal may be unstable against one.", "The hull is built from a list of measured and predicted phases of these elements, in the same method. Most of those were relaxed by a learned potential and then loosely by DFT, which in a few left the potential's cell as it was.", "In our tests the cohesive energies of 22 transition metals missed by 0.4 eV per atom on average, and a compound carries its elements' errors in proportion.", "The states at the Fermi level are averaged over about 0.1 eV.", "A label such as F1 counts that element's sites, in the structure's order.", "The formation energy is relative to bcc Cs, fcc Cu, hcp Zn and F₂ molecules.", "Without a U, r²SCAN can turn an insulating oxide or halide with moments into a metal.", "r²SCAN can give a metal moments that are too large, or that the real one lacks, and can choose the wrong order."], "caution": "Some of these results are doubtful; see the notes after them.", "structure": {"cell": {"a": 7.265, "c": 17.558}, "sites": [["Cs", "6c", 0, 0, 0.3762], ["Cu", "9d", 0.5, 0, 0.5], ["Zn", "3a", 0, 0, 0], ["F", "18h", 0.1279, 0.8721, 0.1861], ["F", "18h", 0.1343, 0.8657, 0.938]], "relaxed_in": "r²SCAN", "before_relaxation": {"source": "a guess, made by putting other elements into another crystal's structure, and relaxing or resizing it with learned potentials", "space_group": "R-3", "cell": {"a": 7.377, "c": 17.338}, "sites": [["Cs", "6c", 0, 0, 0.3752], ["Cu", "9d", 0.5, 0, 0.5], ["Zn", "3a", 0, 0, 0], ["F", "18f", 0.0685, 0.5223, 0.6045], ["F", "18f", 0.0803, 0.5615, 0.8544]]}}, "values": {"formation_energy_eV_per_atom": -2.261, "energy_above_hull_meV_per_atom": 0, "cohesive_energy_eV_per_atom": 3.65, "band_gap_eV": 0.0, "states_at_fermi_level_per_eV_per_atom": 0.24, "unenhanced_sommerfeld_coefficient_mJ_per_K2_per_mol_of_atoms": 0.56, "density_g_per_cm3": 4.65, "volume_Å3_per_atom": 14.86, "magnetic_order": "ferrimagnetic", "kind_of_order_is_decided_in_this_method": false, "net_moment_μB_per_formula_unit": 1.55, "dimensions_of_bonding": 3, "is_polar": false, "nearest_neighbours_Å": {"Cu–F": 1.88, "Zn–F": 2.01, "Cs–F": 3.11}, "neighbours": {"Cs": "18 F (6 at 3.11 to 3.17 and 12 at 3.61 to 3.71 Å)", "Cu": "6 F (2 at 1.88 and 4 at 1.93 Å) [CuF₆ octahedron]", "Zn": "6 F at 2.01 Å [ZnF₆ octahedron, angles 87 to 93°]", "F1": "2 Cu at 1.93 Å (140° apart) and 3 Cs (1 at 3.17, 1 at 3.61 and 1 at 3.71 Å)", "F2": "1 Cu at 1.88 Å, 1 Zn at 2.01 Å (Cu–F–Zn 135°) and 1 Cs at 3.11 Å"}, "shortest_distances_of_other_pairs_Å": {"Cu–Zn": 3.6, "Cu–Cu": 3.63}, "lowest_mixture_of_other_formulas": [{"formula": "CsCu2F6", "space_group": "I4_1/amd", "share_of_atoms": 0.5, "formation_energy_eV_per_atom": -2.14, "structure_is_from": "the Materials Project"}, {"formula": "CsCuZnF6", "space_group": "Imma", "share_of_atoms": 0.5, "formation_energy_eV_per_atom": -2.371, "structure_is_from": "our own calculations"}], "energy_above_that_mixture_meV_per_atom": -5}, "notes_on_the_results": {"notes": ["The crystal's relaxation began in space group R-3 with 18 atoms in the primitive cell, and ended within 0.03 Å of the higher symmetry of space group R-3m.", "Through its 6 F, Cu shares corners with 4 Cu (Cu–F–Cu 140°) and 2 Zn. Through its 6 F, Zn shares corners with 6 Cu. That count leaves out Cs.", "No other structure of this formula was found to lie lower.", "The magnetic order is undecided, since the lowest states are too close to rank with confidence.", "In its magnetic order, a distortion strains the crystal by up to 1.0% and shifts atoms by up to 0.02 Å, which is averaged out in the structure that is given. Before that averaging, 2/3 of Cu has 6 F (2 at 1.89, 2 at 1.91 and 2 at 1.95 Å) and 1/3 has 6 F (2 at 1.87 and 4 at 1.94 Å).", "Its Fermi level lies about 0.4 eV above a gap of about 0.4 eV, with 1 electron between them for every 18 atoms."]}, "run_times": {"relaxation_and_ground_state": ["The learned potential PET-MAD, first guess at the structure, which DFT may not use (18 atoms): 18 s on 4 vCPUs (AMD EPYC).", "r²SCAN single point, 4 runs (18 atoms): from 18 s (5×5×5 k-mesh, light settings) to 37 s (5×5×5 k-mesh, spin-polarised, light settings) on 4 vCPUs (Intel Xeon), summing to 1.9 min.", "r²SCAN single point, 15 runs (spin-polarised): from 9 s to 39 s (both of those: 18 atoms, 5×5×5 k-mesh, light settings) on 16 vCPUs, summing to 5.8 min.", "r²SCAN relaxation, 8 runs (spin-polarised): from 18 s (18 atoms, 162 k-points, 6 steps) to 3.2 min (36 atoms, 81 k-points, 9 steps) on 16 vCPUs, summing to 12 min.", "r²SCAN single point with band energies, 3 runs (18 atoms, 400 k-points, spin-polarised): from 42 s (bands at 38 k-points) to 2.3 min (bands at 421 k-points) on 16 vCPUs, summing to 3.7 min.", "Together these used 5.9 vCPU-hours."]}}